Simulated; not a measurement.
{"formula": "Rb2PbO3", "space_group": "Cmc2_1", "property": "elastic stiffness", "method": {"name": "r²SCAN, from the stresses under strains of about 1% with the atoms relaxed, at 0 K", "program": "dft", "known_error": "In our tests of r²SCAN on semiconductors and insulators without moments, the bulk modulus was typically 6% from the measured one (167 crystals), and the shear modulus 4%, mostly too high (57)."}, "notes": ["The constants are the independent ones, in Voigt's notation, with x along a and y in the plane of a and b.", "The first three moduli are a polycrystal's, as Hill's means of Reuss's and Voigt's bounds, and they give the sound speeds and the Debye temperature. The hydrostatic bulk modulus is a single crystal's, in the limit of zero pressure. The minimum conductivity is Cahill's estimate of what vibrations alone would carry in the same solid fully disordered, at high temperature, and isn't the crystal's.", "An elastically stable crystal can still have unstable vibrations.", "The values leave out spin–orbit coupling.", "The remaining notes are on the crystal's structure and ground state.", "The gap in r²SCAN is typically 20 to 30% too narrow, by our tests."], "structure": {"cell": {"a": 10.932, "b": 7.411, "c": 6.048}, "sites": [["Rb", "8b", 0.1621, 0.1428, 0], ["Pb", "4a", 0, 0.4068, 0.4739], ["O", "4a", 0, 0.139, 0.4011], ["O", "8b", 0.1295, 0.5216, 0.2341]], "relaxed_in": "r²SCAN", "starting_structure": "a measured one from the Crystallography Open Database"}, "values": {"bulk_modulus_GPa": 43.5, "shear_modulus_GPa": 17.5, "young_modulus_GPa": 46.3, "poisson_ratio": 0.32, "elastically_stable": true, "elastic_constants_GPa": {"C11": 69.9, "C12": 32.9, "C13": 13.4, "C22": 62.0, "C23": 31.3, "C33": 109, "C44": 24.1, "C55": 8.5, "C66": 12.6}, "density_g_per_cm3": 5.78, "hydrostatic_bulk_modulus_GPa": 43.0, "bulk_modulus_bounds_GPa": [43.0, 44.0], "shear_modulus_bounds_GPa": [15.1, 19.9], "universal_anisotropy_index": 1.6, "bulk_over_shear_modulus": 2.48, "young_moduli_along_x_y_z_GPa": [52.3, 40.7, 93.2], "linear_compressibilities_along_x_y_z_per_TPa": [9.29, 8.36, 5.62], "longitudinal_sound_speed_km_per_s": 3.4, "transverse_sound_speed_km_per_s": 1.74, "mean_sound_speed_km_per_s": 1.95, "debye_temperature_K": 213, "minimum_lattice_thermal_conductivity_W_per_m_K": 0.51}, "measured": ["Measured on Rb2PbO3 (Pnma): density 5.69 g/cm³ (directly measured, not X-ray density)."], "ground_state": {"method": "r²SCAN", "program": "dft", "energy_above_hull_meV_per_atom": 0, "magnetic_order": "none"}, "run_times": {"this_property": ["r²SCAN relaxation in a fixed cell for the elastic constants, 6 runs (12 atoms, 72 k-points): from 15 s (4 steps) to 21 s (5 steps) on 16 vCPUs (AMD EPYC), summing to 1.7 min.", "r²SCAN relaxation in a fixed cell for the elastic constants (12 atoms, 72 k-points, 4 steps): 29 s on 4 vCPUs (Intel Xeon).", "Together these used 29 vCPU-minutes."]}}